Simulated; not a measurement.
{"formula": "ZrIr2Zn", "space_group": "P4/mmm", "property": "Bader charges", "method": {"name": "r²SCAN, with Bader's analysis of the density", "program": "our DFT code", "known_error": "In our tests on over 100 crystals, our DFT code's and VASP's mean charges of an element differed by 0.01 e in the median, and by about 0.3 e at most, in perchlorates, where our DFT code's match a calculation with all the electrons."}, "notes": ["A Bader charge is not an oxidation state: in a salt it's usually smaller, and in an alloy it also counts how the atoms share the space.", "Our own script averages the atoms' charges, and gives any maximum of the density on a bond between two like atoms of a non-metal or metalloid to those atoms.", "Electrons between the atoms, as in an electride, count as an atom's unless the density has a maximum there.", "The values leave out spin–orbit coupling."], "structure": {"cell": {"a": 4.179, "c": 3.551}, "sites": [["Zr", "1a", 0, 0, 0], ["Ir", "2e", 0, 0.5, 0.5], ["Zn", "1c", 0.5, 0.5, 0]], "relaxed_in": "r²SCAN", "starting_structure": "a calculated one from the Open Quantum Materials Database"}, "values": {"mean_charges_e": {"Zr": 1.8, "Ir": -1.1, "Zn": 0.4}, "mean_basin_volumes_Å3": {"Zr": 11.4, "Ir": 19.7, "Zn": 11.2}}, "ground_state": {"method": "r²SCAN", "program": "our DFT code", "energy_above_hull_meV_per_atom": 0, "magnetic_order": "none"}, "run_times": {"this_property": ["Our DFT code, r²SCAN single point with Bader charges (4 atoms, 3,146 k-points): 15 s on 4 vCPUs (AMD EPYC)."]}}